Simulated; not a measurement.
{"formula": "LaSbOTe2", "space_group": "P4/nmm", "property": "orbital make-up of the electronic states", "method": {"name": "r²SCAN+rVV10, with Löwdin's projections of the states", "program": "our DFT code", "known_error": "In our tests on 61 crystals, our DFT code and VASP agreed within 0.05 eV on a centre and 1 point on a share nine times in ten, but another choice of orbitals often changes a share by 10 to 60% of itself, and typically moves a centre by 0.1 eV, or by 0.3 for an early metal's d and 0.7 for a metal's p."}, "notes": ["Our DFT code projects the states on free atoms' orbitals, made orthogonal by Löwdin's method, and our own script averages over energy, so counts and shares are approximate.", "A shell's centre is the mean energy of the middle 80% of its filled states, over all its element's atoms, and its marks are the means around their 10% and 90% points. Its count includes its share of the bonds, so a formally empty shell has one too.", "What a shell has below the lowest energy that is counted, as in the 2s bands of N, O and F, is left out, so its count can be short.", "Energies are from the Fermi level, and states are counted down to −12 eV, or −17 for Sb 5s and Te 5s. A shell may have gaps between its marks, so its centre is a mean and needn't be a level. Weight in a distant band can pull a mark far out, and the centre too.", "Densities of states are of both spins, and are converged to about 5%, except beside narrow peaks and in dips. Those at the Fermi level are averaged over about 0.1 eV, so beside a steep edge they take in its tail.", "The rest of the states lies in shells that aren't named, such as most elements' outer s, or in no orbital, as between the atoms. Most metals' empty p shells aren't projected on, so their neighbours' counts and shares take in part of that weight.", "The d shell of La is wide enough to take in part of the neighbours' states, so its weight in the filled states and at the Fermi level can be too high.", "The f shell of La is empty in the free atom, so its count is mixed in from other states, and its weight in the filled states and at the Fermi level depends much on the projection.", "These states are calculated without spin–orbit coupling, which would split Sb 5p and Te 5p."], "caution": "The crystal's structure or ground state is in some doubt; see the notes after the results.", "values": {"filled_shells": {"La 5d": {"electrons_per_atom": 1.4, "centre_eV": -3.62, "lower_mark_eV": -6.2, "upper_mark_eV": -1.5}, "La 4f": {"electrons_per_atom": 0.2, "centre_eV": -2.8, "lower_mark_eV": -4.1, "upper_mark_eV": -1.0}, "Sb 5s": {"electrons_per_atom": 1.9, "centre_eV": -9.27, "lower_mark_eV": -12.5, "upper_mark_eV": -2.8}, "Sb 5p": {"electrons_per_atom": 2.7, "centre_eV": -3.81, "lower_mark_eV": -8.5, "upper_mark_eV": -1.7}, "O 2p": {"electrons_per_atom": 4.7, "centre_eV": -3.54, "lower_mark_eV": -4.3, "upper_mark_eV": -2.5}, "Te 5s": {"electrons_per_atom": 1.8, "centre_eV": -10.97, "lower_mark_eV": -12.5, "upper_mark_eV": -7.4}, "Te 5p": {"electrons_per_atom": 4.4, "centre_eV": -2.32, "lower_mark_eV": -5.1, "upper_mark_eV": -0.8}}, "states_at_the_fermi_level_per_eV_per_atom": 0.017, "mean_states_per_eV_per_atom_in_ranges_from_the_fermi_level": {"−1.5 to 0 eV": 0.53, "−0.3 to 0 eV": 0.026, "0 to 0.3 eV": 0.045, "0 to 1.5 eV": 0.16}, "shares_at_the_fermi_level_percent": {"Te 5p": 42, "Sb 5p": 38, "Sb 5s": 9, "La 5d": 4, "Te 5s": 2, "La 4f": 1, "O 2p": 1, "the rest": 3}, "states_at_the_fermi_level_per_eV_per_atom_of_its_element": {"La 5d": 0.004, "La 4f": 0.001, "Sb 5s": 0.007, "Sb 5p": 0.032, "O 2p": 0.001, "Te 5s": 0.001, "Te 5p": 0.018}}, "structure": {"origin_choice": 2, "cell": {"a": 4.238, "c": 15.546}, "sites": [["La", "2c", 0.25, 0.25, 0.0748], ["Sb", "2c", 0.25, 0.25, 0.6348], ["O", "2a", 0.75, 0.25, 0], ["Te", "2c", 0.25, 0.25, 0.3985], ["Te", "2c", 0.25, 0.25, 0.8124]], "relaxed_in": "r²SCAN+rVV10", "starting_structure": "a calculated one from the Alexandria database"}, "ground_state": {"method": "r²SCAN+rVV10", "program": "our DFT code", "energy_above_hull_meV_per_atom": 43, "magnetic_order": "none"}, "notes_on_the_results": {"notes": ["Within 1.5 eV of the Fermi level the density of states, per eV and atom and averaged over about 0.1 eV, is highest (1.15) at −1.35 eV. It stays above half of that from −1.68 to −0.53 eV, which reaches beyond those 1.5 eV. Within 1.5 eV of the Fermi level it is lowest (0.012) at −0.05 eV.", "The remaining notes are on the crystal's structure and ground state.", "The ground state's bands, in r²SCAN+rVV10, touch or overlap only slightly, and that functional can close a real gap."]}, "run_times": {"this_property": ["Our DFT code, r²SCAN+rVV10 single point with density of states (10 atoms, 243 k-points, 1,280-point k-mesh for the density of states): 24 s on 16 vCPUs (AMD EPYC)."]}}